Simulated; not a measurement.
{"formula": "In2GaTe4", "space_group": "I-42m", "property": "relaxed structure and formation energy", "method": {"name": "r²SCAN+rVV10", "program": "dft"}, "notes": ["The values with spin–orbit coupling rest on a further run, with no atom moved. All the others leave it out.", "The hull is built from a list of measured and predicted phases of these elements, in the same method. Most of those were relaxed by a learned potential and then loosely by DFT, which in a few left the potential's cell as it was.", "The states at the Fermi level are averaged over about 0.1 eV.", "The formation energy is relative to fcc In, α-Ga and trigonal Te.", "Our list of phases has no other structure of this formula, so none was compared."], "caution": "Some of these results are doubtful; see the notes after them.", "values": {"formation_energy_eV_per_atom": -0.319, "energy_above_hull_meV_per_atom": 100, "cohesive_energy_eV_per_atom": 2.94, "band_gap_eV": 0.0, "states_at_fermi_level_per_eV_per_atom": 0.34, "unenhanced_sommerfeld_coefficient_mJ_per_K2_per_mol_of_atoms": 0.8, "density_g_per_cm3": 5.56, "volume_Å3_per_atom": 34.58, "magnetic_order": "none", "formation_energy_with_spin_orbit_eV_per_atom": -0.315, "band_gap_with_spin_orbit_eV": 0.0, "states_at_fermi_level_with_spin_orbit_per_eV_per_atom": 0.32, "dimensions_of_bonding": 3, "is_polar": false, "nearest_neighbours_Å": {"Ga–Te": 2.64, "In–Te": 2.88}, "neighbours": {"In": "4 Te at 2.88 Å [InTe₄ tetrahedron, angles 106 to 117°]", "Ga": "4 Te at 2.64 Å [GaTe₄, with angles of 98 and 136°]", "Te": "1 Ga at 2.64 Å and 2 In at 2.88 Å"}, "lowest_mixture_of_other_formulas": [{"formula": "In2Te3", "space_group": "Cc", "share_of_atoms": 0.714, "formation_energy_eV_per_atom": -0.42, "structure_is_from": "our own calculations"}, {"formula": "GaTe", "space_group": "C2/m", "share_of_atoms": 0.286, "formation_energy_eV_per_atom": -0.416, "structure_is_from": "the Materials Project"}], "energy_above_that_mixture_meV_per_atom": 100}, "structure": {"cell": {"a": 6.957, "c": 10}, "sites": [["In", "4d", 0, 0.5, 0.25], ["Ga", "2a", 0, 0, 0], ["Te", "8i", 0.2481, 0.2481, 0.0997]], "relaxed_in": "r²SCAN+rVV10", "before_relaxation": {"source": "a calculated one from the Alexandria database", "space_group": "I-42m", "cell": {"a": 6.876, "c": 11.338}, "sites": [["In", "4d", 0, 0.5, 0.25], ["Ga", "2a", 0, 0, 0], ["Te", "8i", 0.2449, 0.2449, 0.1057]]}}, "notes_on_the_results": {"notes": ["DFT reaches this structure both by itself and after a learned potential has taken the relaxation's first steps. No distortion of lower symmetry was looked for, except any that an order of spins or orbitals brings, so the crystal may be unstable against one.", "In a separate calculation of its elastic constants at 0 K, a strain lowered the structure's energy, so it came out mechanically unstable. These values are for it undistorted.", "Through its 4 Te, In shares corners with 4 In (In–Te–In 117°) and 4 Ga. Through its 4 Te, Ga shares corners with 8 In.", "No lower state came from starting with parallel or opposed spins."], "on_the_method": {"known_error": "On compounds with a large volume per atom in our tests, it missed measured formation enthalpies by 0.06 eV per atom and volumes by 1.7% on average. Its competing phases and elements may have used any of our builds. Put on one zero, their energies agreed within 0.13 meV per atom in nine of ten, but about one magnetic run in fifty ended in another state."}}, "run_times": {"relaxation_and_ground_state": ["The learned potential PET-MAD, first guess at the structure, which DFT may not use (7 atoms): 15 s on 4 vCPUs (AMD EPYC).", "r²SCAN+rVV10 single point, 10 runs (7 atoms): from 8 s (5×5×5 k-mesh, light settings) to 18 s (147 k-points, spin-polarised, light settings) on 4 vCPUs (AMD EPYC), summing to 2.3 min.", "r²SCAN+rVV10 single point, 4 runs (14 atoms, 64 k-points, spin-polarised, light settings): 9 to 13 s each on 16 vCPUs (AMD EPYC), summing to 44 s.", "r²SCAN+rVV10 relaxation, 3 runs (7 atoms): from 15 s (200 k-points, 6 steps) to 37 s (392 k-points, 12 steps) on 16 vCPUs (AMD EPYC), summing to 69 s.", "r²SCAN+rVV10 relaxation, 2 runs (7 atoms, 75 k-points): 11 s (2 steps) and 16 s (6 steps) on 4 vCPUs (AMD EPYC).", "r²SCAN+rVV10 single point with band energies (7 atoms, 200 k-points, bands at 106 k-points): 13 s on 16 vCPUs (AMD EPYC).", "r²SCAN+rVV10 single point with density of states (7 atoms, 75 k-points, 600-point k-mesh for the density of states): 22 s on 4 vCPUs (AMD EPYC).", "r²SCAN+rVV10+SOC single point with density of states (7 atoms, 75 k-points, 600-point k-mesh for the density of states): 17 s on 16 vCPUs (AMD EPYC).", "Together these used 51 vCPU-minutes."]}}